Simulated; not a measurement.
{"formula": "RbCuIrCl6", "space_group": "C2", "property": "Bader charges", "method": {"name": "r²SCAN+rVV10, with Bader's analysis of the density", "program": "our DFT code", "known_error": "In our tests on over 100 crystals, our DFT code's and VASP's mean charges of an element differed by 0.01 e in the median, and by about 0.3 e at most, in perchlorates, where our DFT code's match a calculation with all the electrons."}, "notes": ["Sites are numbered by element in the order of the structure's list, and are given only where an element's atoms differ by 0.05 e or more.", "A Bader charge is not an oxidation state: in a salt it's usually smaller, and in an alloy it also counts how the atoms share the space.", "Our own script averages the atoms' charges, and gives any maximum of the density on a bond between two like atoms of a non-metal or metalloid to those atoms.", "The values leave out spin–orbit coupling.", "The remaining notes are on the crystal's structure and ground state.", "r²SCAN binds monovalent Cu in halides too weakly against divalent Cu and the metal, by 0.3 to 0.5 eV for each Cu atom in our tests against measurement. So it makes the real CuCl, CuBr and CuI unstable, and halides with less Cu too stable.", "Without a U, the gap in r²SCAN+rVV10 of a compound with moments on an open d shell can be several times too narrow.", "r²SCAN+rVV10 can choose the wrong magnetic order, or give one to a crystal that really has none."], "caution": "The crystal's structure or ground state is in some doubt; see the notes after the results.", "structure": {"cell": {"a": 6.328, "b": 10.436, "c": 7.327, "beta": 91.91}, "sites": [["Rb", "2a", 0, 0, 0], ["Cu", "2b", 0, 0.6864, 0.5], ["Ir", "2b", 0, 0.3526, 0.5], ["Cl", "4c", 0.1346, 0.5209, 0.6851], ["Cl", "4c", 0.1572, 0.2024, 0.6989], ["Cl", "4c", 0.1901, 0.8431, 0.6629]], "relaxed_in": "r²SCAN+rVV10", "starting_structure": "a calculated one from the Alexandria database"}, "values": {"mean_charges_e": {"Rb": 0.89, "Cu": 1.0, "Ir": 1.1, "Cl": -0.5}, "charges_of_unlike_sites_e": {"Cl1": -0.49, "Cl2": -0.53, "Cl3": -0.47}, "mean_basin_volumes_Å3": {"Rb": 28.4, "Cu": 10.7, "Ir": 14.6, "Cl": 28.0}}, "ground_state": {"method": "r²SCAN+rVV10", "program": "our DFT code", "energy_above_hull_meV_per_atom": 46, "magnetic_order": "ferromagnetic", "kind_of_order_is_decided_in_this_method": false}, "notes_on_the_results": {"notes": ["The basins leave out 8% of the cell, where the density is under 0.001 electrons per bohr³.", "The remaining notes are on the crystal's structure and ground state.", "The crystal's relaxation began in space group P312 with 9 atoms in the primitive cell, and didn't keep that symmetry.", "The magnetic order is undecided, since the lowest states are too close to rank with confidence."]}, "run_times": {"this_property": ["Our DFT code, r²SCAN+rVV10 single point with Bader charges (18 atoms, 96 k-points, spin-polarised): 3.2 min on 16 vCPUs (Intel Xeon)."]}}